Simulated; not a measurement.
{"material": "HfO2 with Sm on 12.5% of the cation sites and compensating vacancies on 3.12% of the O sites, stress-free", "wanted": "its permittivity, stiffness and piezoelectric constants", "series": ["HfO2 with 4 X on cation sites and 2 anion vacancies, in a cell of 32 formula units, stress-free: the element X changes", "HfO2 with 2n Sm on cation sites and n anion vacancies, in a cell of 32 formula units, stress-free: the number n changes", "Fluorite oxides with 4 Sm on cation sites and 2 anion vacancies, in a cell of 32 formula units, stress-free: the host changes"], "method": "Plane-wave PAW DFT in our DFT code, at 0 K, in a neutral periodic cell of 32 formula units, Hf28Sm4O62, with a smooth cutoff centred at 570 eV (510 in HSE06). Structures were searched with the learned potential PET-MAD, and relaxed on the forces of r²SCAN+rVV10. The cations are in one fixed quasi-random arrangement. Vacancies and guest anions are on the lowest sites that a search of each stress-free phase found. The search for the tetragonal phase leans against forms in which Hf and Zr lose their eighth bond, so such a form can lie lower. The cell's edges are relaxed and its angles held, but for the monoclinic one. The 4f shell of Sm is held in the core. Values in r²SCAN, PBEsol, LDA and HSE06 are each relaxed again in that functional, on its own lattice. Gaps are between the last filled and the first empty level on four k-points that include Γ, after a search for lower electronic states. Optical permittivities and Born charges are by perturbation theory, on k-points that our DFT code refines. The ions' harmonic response, the stiffness and the Berry phases are by finite differences on the k-point (¼, ¼, ¼), and in HSE06 on those four points.", "definitions": "Permittivities are relative and at fixed strain, stiffnesses are at fixed field, and piezoelectric constants are the proper ones. All are those of one domain, with no part from moving walls, hopping defects or a change of phase. Axes 1, 2 and 3 are x, y and z, which lie along or near each cell's a, b and c. In the polar phase a is the long axis, and c points along the polarisation as counted from the fluorite structure. The tetragonal phase has a cell like the fluorite's, and its fourfold axis is that of its largest shift, which is usually a. d33f is along c, with the plane across it clamped. A mean is a third of the trace. The effective polar frequency is that at which one vibration with all the Born charges' strength would give the ions' part of the permittivity. The shifts are means along axis 3, for a field or a strain along it, and linearity is tested only there. Coordinations are Hoppe's effective ones.", "known_errors": ["Mean errors of r²SCAN+rVV10 against measurements at room temperature, with marks that were set beforehand: monoclinic and polar fluorites' static permittivity, 17% on 4 values (mark 25%); bulk yttria-stabilised zirconia's static permittivity, 21% on 4 values (mark 20%) and 44% on 1 change with doping, which misses; doped tetragonal and cubic films' static permittivity, 41% on 6 values (mark 25%), which misses; yttria-stabilised zirconia's optical permittivity, 9% on 1 value (mark 10%).", "For HfO2 and its alloys alone, the sizes were off by these amounts: static permittivity −31 to +145% (8 values).", "For ZrO2 and its alloys alone, the sizes were off by these amounts: static permittivity −11 to +27% (6 values); optical permittivity +9% (1 value).", "Laboratories differ by up to about half on these permittivities. Stiffnesses, piezoelectric constants, strained films and uncompensated vacancies weren't checked against measurements.", "Against denser k-meshes, in one or two doped cells, the semilocal permittivities, stiffnesses and e33 moved by 0.2% at most, and the shears' e by under 2%, but the one k-point splits tetragonal HfO2's two equal principal values by up to 6%.", "In 16 polar cells VASP, along our DFT code's patterns of shifts, differed on average by 2.9% in the ions' part of ε33, 3.7% in e33 and 0.6% in C33.", "In 3 doped hafnias, the standard deviation between two or three quasi-random arrangements was 0 to 2% in the monoclinic phase's mean static permittivity, 1 to 5% in the polar one's, 18 to 39% in the tetragonal one's and 7 to 43% in e33.", "In 5 doped zirconias, the standard deviation between two or three quasi-random arrangements was 0 to 1% in the monoclinic phase's mean static permittivity, 1 to 10% in the polar one's, 2 to 7% in the tetragonal one's and 3 to 32% in e33."], "doubts": ["Some of these results are doubtful; see the notes after them."], "phases": {"polar orthorhombic (Pca2₁)": {"mean_static_permittivity": {"r²SCAN+rVV10": 22.3, "r²SCAN": 22.7, "PBEsol": 23.7, "LDA": 22.7, "HSE06": 22.0}, "static_permittivity_11_22_33": {"r²SCAN+rVV10": [19.6, 22.6, 24.6], "r²SCAN": [19.9, 23.4, 24.7], "PBEsol": [20.8, 24.4, 26.1], "LDA": [20.1, 23.4, 24.7], "HSE06": [19.2, 22.5, 24.4]}, "mean_optical_permittivity": {"r²SCAN+rVV10": 4.63, "r²SCAN": 4.6, "PBEsol": 5.02, "LDA": 5.04, "HSE06": 4.32}, "e33_C_per_m2": {"r²SCAN+rVV10": -0.91, "r²SCAN": -0.87, "PBEsol": -0.8, "LDA": -0.97, "HSE06": -0.83}, "e31_C_per_m2": {"r²SCAN+rVV10": -0.36, "r²SCAN": -0.86, "PBEsol": -0.23, "LDA": -0.01, "HSE06": -0.84}, "e32_C_per_m2": {"r²SCAN+rVV10": -1.12, "r²SCAN": -1.13, "PBEsol": -1.04, "LDA": -1.01, "HSE06": -1.07}, "e15_C_per_m2": {"r²SCAN+rVV10": 0.19, "r²SCAN": 0.02, "PBEsol": 0.22, "LDA": 0.31, "HSE06": 0.01}, "e24_C_per_m2": {"r²SCAN+rVV10": 0.65, "r²SCAN": 0.62, "PBEsol": 0.69, "LDA": 0.78, "HSE06": 0.56}, "d33_pm_per_V": {"r²SCAN+rVV10": -1.6, "r²SCAN": -1.1, "PBEsol": -1.4, "LDA": -2.1, "HSE06": -1.1}, "d31_pm_per_V": {"r²SCAN+rVV10": 1.6, "r²SCAN": -1.0, "PBEsol": 2.2, "LDA": 2.5, "HSE06": -1.1}, "d32_pm_per_V": {"r²SCAN+rVV10": -3.0, "r²SCAN": -2.3, "PBEsol": -3.1, "LDA": -2.8, "HSE06": -2.0}, "d15_pm_per_V": {"r²SCAN+rVV10": 4.0, "r²SCAN": 0.6, "PBEsol": 4.9, "LDA": 5.4, "HSE06": 0.4}, "d24_pm_per_V": {"r²SCAN+rVV10": 8.2, "r²SCAN": 7.9, "PBEsol": 9.4, "LDA": 10.3, "HSE06": 7.0}, "d33f_pm_per_V": {"r²SCAN+rVV10": -2.17, "r²SCAN": -2.2, "PBEsol": -1.91, "LDA": -2.35, "HSE06": -2.05}, "C11_C22_C33_GPa": {"r²SCAN+rVV10": [331, 375, 377], "r²SCAN": [320, 371, 375], "PBEsol": [316, 360, 363], "LDA": [349, 384, 384], "HSE06": [310, 377, 380]}, "C23_C13_C12_GPa": {"r²SCAN+rVV10": [132, 115, 147], "r²SCAN": [130, 107, 137], "PBEsol": [129, 111, 141], "LDA": [140, 130, 158], "HSE06": [129, 99, 131]}, "C44_C55_C66_GPa": {"r²SCAN+rVV10": [80, 58, 104], "r²SCAN": [79, 59, 101], "PBEsol": [74, 54, 98], "LDA": [77, 64, 104], "HSE06": [80, 58, 101]}, "Hill_bulk_and_shear_moduli_GPa": {"r²SCAN+rVV10": [205, 90], "r²SCAN": [199, 90], "PBEsol": [198, 85], "LDA": [217, 92], "HSE06": [195, 91]}, "gap_eV": {"r²SCAN+rVV10": 4.21, "r²SCAN": 4.27, "PBEsol": 3.79, "LDA": 3.78, "HSE06": 5.38}, "lattice_constants_A": {"r²SCAN+rVV10": [5.264, 5.071, 5.127], "r²SCAN": [5.283, 5.084, 5.141], "PBEsol": [5.258, 5.069, 5.123], "LDA": [5.205, 5.03, 5.079], "HSE06": [5.281, 5.087, 5.142]}, "what_explains_them_in_r²SCAN+rVV10": {"volume_per_cation_site_A3": 34.22, "density_g_per_cm3": 9.996, "by_element": {"Sm": {"coordination": 6.8, "bond_A": 2.339, "bader_charge_e": 2.2, "mean_born_charge_e": 4.06, "shift_against_O_pm_per_MV_per_cm": 1.07, "shift_against_O_pm_per_percent_of_strain": -1.5}, "Hf": {"coordination": 6.5, "bond_A": 2.125, "bader_charge_e": 2.72, "mean_born_charge_e": 5.14, "shift_against_O_pm_per_MV_per_cm": 0.87, "shift_against_O_pm_per_percent_of_strain": -0.67}, "O": {"coordination": 3.3, "bond_A": 2.139, "bader_charge_e": -1.37, "mean_born_charge_e": -2.58}}, "largest_shear_stress_that_the_held_shape_leaves_GPa": 0.8, "anions'_mean_polar_shift_A": 0.245, "vacancies'_and_guest_anions'_sites": [{"what": "anion vacancy", "bonded_sites": ["Hf", "Hf", "Sm"], "nearest_dopant_A": 2.0, "nearest_vacancy_A": 5.8}, {"what": "anion vacancy", "bonded_sites": ["Hf", "Hf", "Hf"], "nearest_dopant_A": 3.5, "nearest_vacancy_A": 5.8}], "effective_polar_frequency_per_cm": 287, "ions'_part_of_the_permittivity_33": {"linear": 20.0, "between fields of ±1 MV/cm": 20.0}, "with_the_ions_clamped": {"e33_C_per_m2": 0.5, "C33_GPa": 427}, "ions'_part_of_e33_C_per_m2": {"linear": -1.41, "between strains of ±0.5%": -1.41}}}, "tetragonal (P4₂/nmc)": {"mean_static_permittivity": {"r²SCAN+rVV10": 30.0, "r²SCAN": 29.3, "PBEsol": 33.7, "LDA": 29.6, "HSE06": 30.0}, "static_permittivity's_principal_values": {"r²SCAN+rVV10": [24.4, 28.9, 36.6], "r²SCAN": [25.6, 30.7, 31.6], "PBEsol": [26.3, 31.3, 43.5], "LDA": [24.8, 29.4, 34.7], "HSE06": [24.4, 29.1, 36.6]}, "mean_optical_permittivity": {"r²SCAN+rVV10": 4.68, "r²SCAN": 4.66, "PBEsol": 5.08, "LDA": 5.1, "HSE06": 4.38}, "Hill_bulk_and_shear_moduli_GPa": {"r²SCAN+rVV10": [216, 75]}, "gap_eV": {"r²SCAN+rVV10": 4.79, "r²SCAN": 4.78, "PBEsol": 4.24, "LDA": 4.2, "HSE06": 5.96}, "lattice_constants_A": {"r²SCAN+rVV10": [5.115, 5.134, 5.134], "r²SCAN": [5.126, 5.156, 5.149], "PBEsol": [5.11, 5.128, 5.128], "LDA": [5.067, 5.081, 5.082], "HSE06": [5.127, 5.147, 5.145]}, "share_of_Hf_and_Zr_with_eight_bonds_of_those_that_vacancies_allow": {"r²SCAN+rVV10": 0.62, "r²SCAN": 0.43, "PBEsol": 0.62, "LDA": 0.62, "HSE06": 0.62}, "note": "In r²SCAN+rVV10 it's nearer to the cubic phase than to the tetragonal one.", "what_explains_them_in_r²SCAN+rVV10": {"volume_per_cation_site_A3": 33.71, "density_g_per_cm3": 10.146, "by_element": {"Sm": {"coordination": 7.5, "bond_A": 2.368, "bader_charge_e": 2.21, "mean_born_charge_e": 4.1, "shift_against_O_pm_per_MV_per_cm": 0.67}, "Hf": {"coordination": 6.7, "bond_A": 2.139, "bader_charge_e": 2.73, "mean_born_charge_e": 5.21, "shift_against_O_pm_per_MV_per_cm": 0.83}, "O": {"coordination": 3.4, "bond_A": 2.158, "bader_charge_e": -1.38, "mean_born_charge_e": -2.62}}, "largest_shear_stress_that_the_held_shape_leaves_GPa": 0.9, "anions'_mean_tetragonal_shift_along_a_b_c_A": [0.09, 0.1, 0.11], "vacancies'_and_guest_anions'_sites": [{"what": "anion vacancy", "bonded_sites": ["Hf", "Hf", "Hf", "Hf"], "nearest_dopant_A": 4.2, "nearest_vacancy_A": 5.7}, {"what": "anion vacancy", "bonded_sites": ["Hf", "Hf", "Hf", "Sm"], "nearest_dopant_A": 2.2, "nearest_vacancy_A": 5.7}], "effective_polar_frequency_per_cm": 242, "ions'_part_of_the_permittivity_33": {"linear": 20.4, "between fields of ±1 MV/cm": 20.4}}}, "monoclinic (P2₁/c)": {"mean_static_permittivity": {"r²SCAN+rVV10": 17.5, "r²SCAN": 18.0, "PBEsol": 18.4, "LDA": 17.5, "HSE06": 17.3}, "static_permittivity's_principal_values": {"r²SCAN+rVV10": [15.0, 18.0, 19.4], "r²SCAN": [15.5, 18.5, 20.0], "PBEsol": [15.8, 18.9, 20.6], "LDA": [15.0, 18.0, 19.5], "HSE06": [15.1, 17.6, 19.2]}, "mean_optical_permittivity": {"r²SCAN+rVV10": 4.5, "r²SCAN": 4.46, "PBEsol": 4.85, "LDA": 4.88, "HSE06": 4.19}, "Hill_bulk_and_shear_moduli_GPa": {"r²SCAN+rVV10": [187, 91]}, "gap_eV": {"r²SCAN+rVV10": 4.22, "r²SCAN": 4.26, "PBEsol": 3.73, "LDA": 3.7, "HSE06": 5.35}, "lattice_constants_A": {"r²SCAN+rVV10": [5.307, 5.154, 5.217], "r²SCAN": [5.335, 5.175, 5.222], "PBEsol": [5.312, 5.158, 5.212], "LDA": [5.256, 5.111, 5.174], "HSE06": [5.341, 5.186, 5.217]}, "what_explains_them_in_r²SCAN+rVV10": {"angles_deg": [90.0, 90.0, 98.7], "volume_per_cation_site_A3": 35.26, "density_g_per_cm3": 9.7, "by_element": {"Sm": {"coordination": 6.6, "bond_A": 2.329, "bader_charge_e": 2.2, "mean_born_charge_e": 4.03, "shift_against_O_pm_per_MV_per_cm": 0.56}, "Hf": {"coordination": 6.5, "bond_A": 2.122, "bader_charge_e": 2.71, "mean_born_charge_e": 5.08, "shift_against_O_pm_per_MV_per_cm": 0.53}, "O": {"coordination": 3.3, "bond_A": 2.136, "bader_charge_e": -1.37, "mean_born_charge_e": -2.55}}, "largest_shear_stress_that_the_held_shape_leaves_GPa": 0.5, "vacancies'_and_guest_anions'_sites": [{"what": "anion vacancy", "bonded_sites": ["Hf", "Hf", "Sm"], "nearest_dopant_A": 2.1, "nearest_vacancy_A": 5.5}, {"what": "anion vacancy", "bonded_sites": ["Hf", "Hf", "Hf"], "nearest_dopant_A": 3.6, "nearest_vacancy_A": 5.5}], "effective_polar_frequency_per_cm": 330, "ions'_part_of_the_permittivity_33": {"linear": 13.5, "between fields of ±1 MV/cm": 13.5}}}}, "changes": {"from": "HfO2, stress-free", "the polar phase's mean static permittivity": {"r²SCAN+rVV10": 1.4, "r²SCAN": 1.1, "PBEsol": 1.4, "LDA": 1.6, "HSE06": 1.2, "methods_agree_on_the_sign": "yes"}, "the polar phase's e33, in C/m²": {"r²SCAN+rVV10": 0.49, "r²SCAN": 0.4, "PBEsol": 0.54, "LDA": 0.5, "HSE06": 0.47, "methods_agree_on_the_sign": "yes"}, "the polar phase's d33 with its plane clamped, in pm/V": {"r²SCAN+rVV10": 1.25, "r²SCAN": 0.9, "PBEsol": 1.51, "LDA": 1.29, "HSE06": 1.06, "methods_agree_on_the_sign": "yes"}, "the tetragonal phase's mean static permittivity": {"r²SCAN+rVV10": -49.6, "r²SCAN": -92.8, "PBEsol": -51.7, "LDA": -26.6, "HSE06": -51.3, "methods_agree_on_the_sign": "yes"}, "the monoclinic phase's mean static permittivity": {"r²SCAN+rVV10": 0.2, "r²SCAN": 0.4, "PBEsol": 0.2, "LDA": 0.0, "HSE06": 0.3, "methods_agree_on_the_sign": "too close to tell"}}, "r²SCAN+rVV10_structure_of_the_polar_phase": {"cell_A": [[10.528, 0.0, 0.0], [0.0, 10.143, 0.0], [0.0, 0.0, 10.253]], "fractional_positions": {"Sm": "0.9864 0.9987 0.0000; 0.7614 0.4866 0.7337; 0.5012 0.4914 0.4988; 0.5121 0.2518 0.2469", "Hf": "0.9840 0.9903 0.5061; 0.0163 0.7557 0.7527; 0.0187 0.7573 0.2486; 0.9816 0.4925 0.9984; 0.9914 0.4939 0.4932; 0.0180 0.2590 0.7507; 0.0207 0.2623 0.2521; 0.7647 0.9899 0.7484; 0.7642 0.9919 0.2614; 0.7395 0.7714 0.0188; 0.7362 0.7577 0.4998; 0.7692 0.4908 0.2475; 0.7338 0.2609 0.9984; 0.7605 0.2521 0.4840; 0.4796 0.9920 0.9989; 0.4758 0.9739 0.4851; 0.4968 0.7680 0.7479; 0.5121 0.7534 0.2420; 0.4820 0.4946 0.0061; 0.5085 0.2598 0.7679; 0.2603 0.9952 0.7495; 0.2609 0.9901 0.2494; 0.2319 0.7565 0.9981; 0.2278 0.7545 0.5030; 0.2689 0.4911 0.7505; 0.2656 0.4913 0.2520; 0.2315 0.2662 0.0062; 0.2385 0.2597 0.5040", "O": "0.8542 0.8477 0.8744; 0.8803 0.8481 0.6274; 0.8661 0.8588 0.3816; 0.8741 0.8530 0.1390; 0.9290 0.5953 0.8233; 0.8233 0.5855 0.5403; 0.9367 0.5904 0.3097; 0.8135 0.5942 0.0621; 0.8731 0.3440 0.8761; 0.8970 0.3533 0.6153; 0.8795 0.3595 0.3687; 0.8850 0.3617 0.1242; 0.9282 0.0902 0.8043; 0.8172 0.0847 0.5766; 0.9226 0.1033 0.3386; 0.8066 0.1072 0.1000; 0.6126 0.8645 0.8761; 0.6212 0.9098 0.6217; 0.6110 0.8717 0.3760; 0.6306 0.9047 0.1295; 0.6095 0.6515 0.6319; 0.6772 0.6502 0.3287; 0.5726 0.6632 0.0677; 0.6090 0.3950 0.8746; 0.6320 0.3214 0.6173; 0.6457 0.3837 0.3693; 0.6372 0.4010 0.1162; 0.6777 0.1492 0.8227; 0.6611 0.1220 0.3709; 0.5642 0.1614 0.0467; 0.3582 0.8619 0.8741; 0.3759 0.8561 0.6219; 0.3627 0.8436 0.3767; 0.3839 0.8566 0.1233; 0.4404 0.5974 0.8305; 0.3236 0.6031 0.5855; 0.4320 0.5882 0.3052; 0.3173 0.5966 0.0719; 0.3660 0.3600 0.8794; 0.3834 0.3498 0.6363; 0.3597 0.3581 0.3796; 0.3723 0.3647 0.1213; 0.4312 0.0850 0.8192; 0.3396 0.0981 0.5740; 0.4241 0.0690 0.3224; 0.3187 0.0940 0.0749; 0.1194 0.8868 0.8664; 0.1326 0.8954 0.6223; 0.1122 0.8951 0.3750; 0.1396 0.8844 0.1285; 0.1824 0.6541 0.8224; 0.0668 0.6585 0.5756; 0.1794 0.6556 0.3293; 0.0635 0.6626 0.0684; 0.1176 0.3945 0.8763; 0.1396 0.3959 0.6257; 0.1209 0.3923 0.3759; 0.1302 0.4056 0.1270; 0.1798 0.1563 0.8309; 0.0773 0.1539 0.5770; 0.1817 0.1562 0.3272; 0.0760 0.1727 0.0850"}}, "notes_on_the_results": {"doubts": ["In every method the tetragonal cell has distorted with the cell's own period, and only 43 to 62% of the Hf and Zr that could have eight bonds keep them. That can halve its permittivity."]}, "run_times": ["one phase's search with PET-MAD, and its r²SCAN+rVV10 relaxations in our DFT code, 6 runs (94 atoms): 1,088 to 3,575 s each on 8 vCPUs (AMD EPYC).", "r²SCAN+rVV10 relaxations and responses to fields and strains, for 3 phases, in our DFT code (94 atoms): 4,067 s on 16 vCPUs (AMD EPYC).", "the phases relaxed again in r²SCAN, in our DFT code, with steps from PET-MAD (94 atoms): 409 s on 8 vCPUs (AMD EPYC).", "r²SCAN relaxations and responses to fields and strains, for 3 phases, in our DFT code (94 atoms): 2,555 s on 16 vCPUs (AMD EPYC).", "the phases relaxed again in PBEsol, in our DFT code, with steps from PET-MAD (94 atoms): 220 s on 8 vCPUs (AMD EPYC).", "PBEsol relaxations and responses to fields and strains, for 3 phases, in our DFT code (94 atoms): 1,683 s on 16 vCPUs (AMD EPYC).", "the phases relaxed again in LDA, in our DFT code, with steps from PET-MAD (94 atoms): 237 s on 8 vCPUs (AMD EPYC).", "LDA relaxations and responses to fields and strains, for 3 phases, in our DFT code (94 atoms): 1,568 s on 16 vCPUs (AMD EPYC).", "HSE06 relaxations and responses to fields and strains, for 3 phases, in our DFT code (94 atoms): 528 s on one H200."]}